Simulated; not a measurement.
{"formula": "CoPdO2", "space_group": "R-3m", "property": "the elastic constants, and the bulk, shear and Young's moduli", "method": {"name": "small strains, starting from the crystal as relaxed in vdW-DF2", "program": "VASP 6.6.1", "run_in": "vdW-DF2", "as_run": ["VASP strained the relaxed crystal, in vdW-DF2."], "in_general": "The cell is strained slightly along each independent direction, its atoms are relaxed, and the elastic constants are read from the stresses, in the ground state's own method and magnetic order. The moduli are Hill's means for a dense polycrystal at 0 K. They say how a perfect crystal gives at first, and nothing of when it yields or breaks. Our DFT code, VASP or ABINIT gives the forces and stresses, and our own scripts fit the constants to them. Outside our DFT code they also relax the atoms, and they correct VASP's stress for its cutoff."}, "notes": ["VASP strained the relaxed crystal, in vdW-DF2."], "structure": {"cell": {"a": 2.94, "c": 18.251}, "sites": [["Co", "3a", 0, 0, 0], ["Pd", "3b", 0, 0, 0.5], ["O", "6c", 0, 0, 0.3868]], "relaxed_in": "vdW-DF2", "starting_structure": "a calculated one from the Materials Project"}, "values": {"bulk_modulus_in_GPa": 169, "shear_modulus_in_GPa": 79, "Young's_modulus_in_GPa": 205}, "notes_on_the_results": {"notes": ["Elastic constants in GPa (atoms relaxed under strains of about 2%, x along a and y in the plane of a and b): C₁₁ = 267, C₁₂ = 95.6, C₁₃ = 98.3, C₃₃ = 435, C₄₄ = 54.3, C₁₄ = −3.2.", "A polycrystal, by Hill's mean: bulk modulus 169 GPa, shear modulus 78.9 GPa, Young's modulus 205 GPa, Poisson's ratio 0.30."]}, "run_times": {"this_calculation": ["The learned potential PET-OMat, finite-difference Hessian to precondition DFT's relaxation, 4 runs (4 atoms): 13 s each on 4 vCPUs (AMD EPYC), summing to 52 s.", "VASP, vdW-DF2 relaxation in a fixed cell for the elastic constants, 4 runs (4 atoms, 25×25×25 k-mesh): from 92 min (3 steps) to 2.2 h (4 steps) on 16 vCPUs, summing to 7.7 h.", "Together these used 123 vCPU-hours."]}}